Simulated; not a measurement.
{"formula": "Ce4MgTi3O12", "space_group": "P-1", "property": "electric field gradients and quadrupole couplings", "method": {"name": "r²SCAN+U (U = 1 eV on Ce and 1.4 eV on Ti)", "program": "dft", "known_error": "In our tests on 74 crystals, none a known magnet or with a U, 83 quadrupole couplings lay typically 10% from the measured ones, but small ones can be far off, and in four salts with nearly degenerate d orbitals Fe's Mössbauer splittings were mostly 1.6 to 3 times too large."}, "notes": ["The gradients are for atoms at rest. Vzz is the tensor's principal value of largest size. A coupling is the size of eQVzz/h, for the isotope's tabulated quadrupole moment Q (Stone, IAEA, INDC(NDS)-0833, 2021). A site's number counts its element's sites in the structure's order.", "Spin–orbit coupling is left out, which can move the gradients at and beside Ce. In our tests it moved some heavy elements' by next to nothing, and Bi's in Bi₂Se₃ by over half.", "The gradients are those of the magnetic state, whose order, uneven filling of the orbitals or slight distortion can give a site a gradient or an asymmetry that the structure's symmetry forbids. Where it makes a site's atoms differ, the largest is given. An NQR line leaves out the hyperfine field of that order, which would split it.", "The remaining notes are on the crystal's structure and ground state.", "In our tests on oxides, the gap in r²SCAN with a U missed measured ones by 0.5 eV on average, and was about as often too wide as too narrow.", "r²SCAN+U can choose the wrong magnetic order, or give one to a crystal that really has none."], "caution": "Some of these results are doubtful; see the notes after them.", "structure": {"cell": {"a": 5.558, "b": 5.625, "c": 7.857, "alpha": 89.32, "beta": 90.15, "gamma": 90.38}, "sites": [["Ce", "2i", 0.0117, 0.5494, 0.752], ["Ce", "2i", 0.4954, 0.043, 0.7517], ["Mg", "1a", 0, 0, 0], ["Ti", "1b", 0, 0, 0.5], ["Ti", "1e", 0.5, 0.5, 0], ["Ti", "1h", 0.5, 0.5, 0.5], ["O", "2i", 0.0858, 0.0188, 0.254], ["O", "2i", 0.2073, 0.3045, 0.544], ["O", "2i", 0.2179, 0.2996, 0.9555], ["O", "2i", 0.2987, 0.7996, 0.5454], ["O", "2i", 0.299, 0.7842, 0.9553], ["O", "2i", 0.4148, 0.5163, 0.2433]], "relaxed_in": "r²SCAN+U (U = 1 eV on Ce and 1.4 eV on Ti)", "starting_structure": "a guess, made by putting other elements into another crystal's structure, and relaxing or resizing it with learned potentials"}, "values": {"sites": {"Ce1": {"Vzz_1e21_V_per_m2": null}, "Ce2": {"Vzz_1e21_V_per_m2": null}, "Mg": {"Vzz_1e21_V_per_m2": -0.66, "asymmetry": 0.2, "isotope": "25Mg", "quadrupole_coupling_size_MHz": 3.17, "highest_NQR_line_MHz": 0.943}, "Ti1": {"Vzz_1e21_V_per_m2": -5.55, "asymmetry": 0.66, "Vzz_axis": "at 51° to its shortest bond (to O)", "isotope": "49Ti", "quadrupole_coupling_size_MHz": 33.2, "highest_NQR_line_MHz": 6.77}, "Ti2": {"Vzz_1e21_V_per_m2": -1.32, "asymmetry": 0.51, "Vzz_axis": "towards a neighbouring O", "isotope": "49Ti", "quadrupole_coupling_size_MHz": 7.9, "highest_NQR_line_MHz": 1.65}, "Ti3": {"Vzz_1e21_V_per_m2": 4.33, "asymmetry": 0.56, "Vzz_axis": "at 29° to its shortest bond (to O)", "isotope": "49Ti", "quadrupole_coupling_size_MHz": 25.9, "highest_NQR_line_MHz": 5.36}, "O1": {"Vzz_1e21_V_per_m2": -0.59, "asymmetry": 0.97, "isotope": "17O", "quadrupole_coupling_size_MHz": 0.362, "highest_NQR_line_MHz": 0.096}, "O2": {"Vzz_1e21_V_per_m2": -1.35, "asymmetry": 0.6, "isotope": "17O", "quadrupole_coupling_size_MHz": 0.833, "highest_NQR_line_MHz": 0.235}, "O3": {"Vzz_1e21_V_per_m2": 1.27, "asymmetry": 0.86, "isotope": "17O", "quadrupole_coupling_size_MHz": 0.787, "highest_NQR_line_MHz": 0.213}, "O4": {"Vzz_1e21_V_per_m2": -1.67, "asymmetry": 0.49, "isotope": "17O", "quadrupole_coupling_size_MHz": 1.03, "highest_NQR_line_MHz": 0.297}, "O5": {"Vzz_1e21_V_per_m2": -1.55, "asymmetry": 0.32, "isotope": "17O", "quadrupole_coupling_size_MHz": 0.958, "highest_NQR_line_MHz": 0.282}, "O6": {"Vzz_1e21_V_per_m2": 1.22, "asymmetry": 0.91, "isotope": "17O", "quadrupole_coupling_size_MHz": 0.754, "highest_NQR_line_MHz": 0.202}}}, "ground_state": {"method": "r²SCAN+U", "program": "dft", "energy_above_hull_meV_per_atom": 0, "magnetic_order": "ferromagnetic", "kind_of_order_is_decided_in_this_method": false}, "notes_on_the_results": {"notes": ["In 10²¹ V/m², Vzz comes out as −10.2 (asymmetry 0.46) at Ce1 and −10.1 (asymmetry 0.83) at Ce2. That isn't given as a value, since the f shell may be partly filled, and this calculation can't be relied on for which of its orbitals are filled.", "Where the asymmetry is near 1, Vzz's sign and axis say little.", "The remaining notes are on the crystal's structure and ground state.", "The magnetic order is undecided, since the lowest states are too close to rank with confidence.", "The electrons with a U may settle in several states, and this is the lowest that a search found in this cell."]}, "run_times": {"this_property": ["r²SCAN+U single point with electric field gradients (20 atoms, 192 k-points, spin-polarised): 3.3 min on 16 vCPUs (Intel Xeon)."]}}